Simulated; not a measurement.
{"formula": "Ba3Ta2VO9", "space_group": "P-3m1", "property": "surface energy and band edges", "of": {"face": "(0 0 0 1)", "termination": "half a plane of V, with Ba at 1.15 Å beneath it as cut"}, "method": {"name": "r²SCAN+U (U = 1 eV on V) on a slab, with HSE06 for the band edges that are marked so", "program": "dft", "known_error": "Magnets with a gap are untested, and on ten faces of other crystals ionisation energies were on average 0.8 eV too low in r²SCAN and 0.4 eV off in HSE06, and up to 1.7 and 1.1 too low. No slab in those tests had a U."}, "notes": ["The slab was started in the crystal's magnetic order, and no other was tried at the face.", "The band edges are the crystal's own, and leave out the face's states in the gap.", "The moments are sizes, for each element's outermost atoms, however deep those lie. Each is within a sphere whose radius is about 0.4 of its atom's shortest bond, so a change in that bond at the face changes the value by that alone.", "The cut leaves half of one plane on each side, and a face that ends in a whole plane can have very different values.", "With a U, the d or f electrons at a face may have several states, and no other was sought.", "The slab is bare and stoichiometric. A learned potential (PET-OMat) chose its cut and starting positions, from which r²SCAN+U relaxed it, with its middle held. A reconstruction may have been missed.", "The values leave out spin–orbit coupling.", "The remaining notes are on the crystal's structure and ground state.", "In our tests on oxides, the gap in r²SCAN with a U missed measured ones by 0.5 eV on average, and was about as often too wide as too narrow.", "r²SCAN+U can choose the wrong magnetic order, or give one to a crystal that really has none."], "caution": "The crystal's structure or ground state is in some doubt; see the notes after the results.", "structure": {"cell": {"a": 5.782, "c": 7.11}, "sites": [["Ba", "1a", 0, 0, 0], ["Ba", "2d", "1/3", "2/3", 0.3376], ["Ta", "2d", "1/3", "2/3", 0.8248], ["V", "1b", 0, 0, 0.5], ["O", "3e", 0.5, 0, 0], ["O", "6i", 0.1719, 0.8281, 0.6756]], "relaxed_in": "r²SCAN+U (U = 1 eV on V)", "starting_structure": "a calculated one from the Alexandria database", "slab": {"atoms": 90, "thickness_A": 21.3, "surface_cell": {"a": 5.78, "b": 10.01, "gamma": 90.0}}}, "values": {"surface_energy_J_per_m2": 1.32, "ionisation_energy_eV": 2.52, "electron_affinity_eV": 1.23, "ionisation_energy_hse06_eV": 2.83, "electron_affinity_hse06_eV": 0.89, "gap_at_face_eV": 0.77, "empty_surface_states_below_conduction_bottom_eV": 0.52, "tensile_surface_stress_averaged_over_directions_N_per_m": -1.0, "outer_atoms_move_out_from_slab_middle_A": {"V": -0.41}, "moment_within_spheres_of_topmost_atoms_μB": {"V": 1.76}, "their_moment_within_spheres_in_the_crystal_μB": {"V": 2.1}}, "ground_state": {"method": "r²SCAN+U", "program": "dft", "energy_above_hull_meV_per_atom": 0, "magnetic_order": "antiferromagnetic"}, "notes_on_the_results": {"notes": ["The cut breaks 20.7 Ba–O (2.90 Å) and 10.4 V–O (2.12 to 2.13 Å) bonds per nm², for the two new faces together.", "The remaining notes are on the crystal's structure and ground state.", "A non-collinear magnetic order, of which none was calculated, is likely to be lower."]}, "run_times": {"this_property": ["The learned potential PET-OMat, first guess at the structure, which DFT may not use (30 atoms): 13 s on 4 vCPUs (AMD EPYC).", "The learned potential PET-OMat, screening and relaxations of candidate slabs, 4 runs: from 64 s (at most 96 atoms, 1 face) to 4.7 min (at most 200 atoms, 4 faces) on 16 vCPUs (AMD EPYC), summing to 10 min.", "r²SCAN+U relaxation in a fixed cell, 6 runs (spin-polarised, cell with vacuum): from 1.7 min (90 atoms, 4 k-points, 6 steps) to 12 min (150 atoms, 6 k-points, 6 steps) on 16 vCPUs, summing to 30 min.", "r²SCAN+U single point, 14 runs (spin-polarised): from 9 s (30 atoms, 40 k-points) to 6.0 min (150 atoms, 12 k-points, cell with vacuum) on 16 vCPUs, summing to 30 min.", "r²SCAN+U single point with band energies, 4 runs (spin-polarised): from 7 s (30 atoms, 18 k-points, bands at 1 k-point) to 16 min (150 atoms, 12 k-points, bands at 14 k-points, cell with vacuum) on 16 vCPUs, summing to 31 min.", "HSE06 single point with band energies (30 atoms, 18 k-points, bands at 7 k-points, spin-polarised): 1.7 min on 16 vCPUs (Intel Xeon).", "HSE06 single point, 3 runs (spin-polarised, cell with vacuum): from 2.7 min (60 atoms, 3 k-points) to 7.5 min (60 atoms, 6 k-points) on 16 vCPUs, summing to 16 min.", "Together these used 32 vCPU-hours.", "These runs were for 3 cuts of its faces together."]}}